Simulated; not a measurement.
{"formula": "Rb5Co2O4", "space_group": "P-1", "property": "a calculation that gave no result", "of": {"calculation": "a calculation of field gradients", "settings": {"element": "Co", "spin_orbit": false}}, "method": {"name": "a calculation of field gradients, for the crystal as relaxed in r²SCAN", "program": "dft"}, "notes": ["The remaining notes are on the crystal's structure and ground state.", "r²SCAN can choose the wrong magnetic order, or give one to a crystal that really has none.", "r²SCAN puts the magnetic metals Cr, Fe and Co too low in energy beside many of their compounds, so this crystal's energy above the hull may be too high."], "caution": "The crystal's structure or ground state is in some doubt; see the notes after the results.", "structure": {"cell": {"a": 6.932, "b": 9.193, "c": 9.569, "alpha": 62.03, "beta": 90, "gamma": 71.86}, "sites": [["Rb", "2i", 0.0989, 0.1692, 0.2215], ["Rb", "2i", 0.0985, 0.5607, 0.2223], ["Rb", "2i", 0.2664, 0.9513, 0.9762], ["Rb", "2i", 0.384, 0.3559, 0.6362], ["Rb", "2i", 0.3765, 0.8342, 0.6146], ["Co", "2i", 0.0171, 0.2078, 0.5791], ["Co", "2i", 0.39, 0.4248, 0.971], ["O", "2i", 0.1838, 0.8027, 0.3082], ["O", "2i", 0.2312, 0.2076, 0.4808], ["O", "2i", 0.3167, 0.2663, 0.9558], ["O", "2i", 0.3143, 0.6441, 0.9489]], "relaxed_in": "r²SCAN", "starting_structure": "a calculated one from the Materials Project"}, "ground_state": {"method": "r²SCAN", "program": "dft", "energy_above_hull_meV_per_atom": 4, "magnetic_order": "antiferromagnetic"}, "notes_on_the_results": {"notes": ["The electrons settled in another state when they were calculated again.", "The remaining notes are on the crystal's structure and ground state.", "Without a U, the gap in r²SCAN of a compound with moments on an open d shell can be several times too narrow."]}, "run_times": {"this_calculation": ["r²SCAN single point with electric field gradients, 2 runs (22 atoms, 96 k-points, spin-polarised): 2.4 to 2.5 min each on 16 vCPUs (AMD EPYC)."]}}